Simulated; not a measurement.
{"formula": "CuIn2SeS3", "space_group": "P1", "property": "relaxed structure and formation energy", "method": {"name": "r²SCAN", "program": "dft", "known_error": "On compounds other than oxides and halides in our tests, it missed measured formation enthalpies by 0.06 eV per atom and volumes by 1.6% on average. Its competing phases and elements may have used any of our builds. Put on one zero, their energies agreed within 0.13 meV per atom in nine of ten, but about one magnetic run in fifty ended in another state."}, "notes": ["A learned potential took the relaxation's first steps, and DFT finished it. No distortion of lower symmetry was looked for, except any that an order of spins or orbitals brings, so the crystal may be unstable against one.", "The hull is built from a list of measured and predicted phases of these elements, in the same method. Most of those were relaxed by a learned potential and then loosely by DFT, which in a few left the potential's cell as it was.", "In our tests the cohesive energies of 22 transition metals missed by 0.4 eV per atom on average, and a compound carries its elements' errors in proportion.", "The states at the Fermi level are averaged over about 0.1 eV.", "A label such as In1 counts that element's sites, in the structure's order.", "Our list of phases has no other structure of this formula, so none was compared."], "caution": "Some of these results are doubtful; see the notes after them.", "values": {"formation_energy_eV_per_atom": -0.537, "energy_above_hull_meV_per_atom": 96, "cohesive_energy_eV_per_atom": 3.41, "band_gap_eV": 0.0, "states_at_fermi_level_per_eV_per_atom": 0.5, "unenhanced_sommerfeld_coefficient_mJ_per_K2_per_mol_of_atoms": 1.17, "density_g_per_cm3": 4.59, "volume_Å3_per_atom": 24.2, "magnetic_order": "ferromagnetic", "kind_of_order_is_decided_in_this_method": true, "net_moment_μB_per_formula_unit": 0.9, "dimensions_of_bonding": 3, "is_polar": true, "nearest_neighbours_Å": {"Cu–S": 2.27, "Cu–Se": 2.42, "In–S": 2.48}, "neighbours": {"Cu": "3 S (1 at 2.27, 1 at 2.28 and 1 at 2.30 Å) and 1 Se at 2.42 Å [CuS₃Se tetrahedron, angles 100 to 119°]", "In1 and In2": "3 S at 2.48 to 2.49 Å and 1 Se at 2.60 to 2.61 Å [InS₃Se tetrahedron, angles 106 to 114°]", "Se": "1 Cu at 2.42 Å and 2 In at 2.60 and 2.61 Å", "S1, S2 and S3": "1 Cu at 2.27 to 2.30 Å and 2 In at 2.48 to 2.49 Å"}, "shortest_distances_of_other_pairs_Å": {"Cu–In": 3.77, "In–In": 3.89}, "lowest_mixture_of_other_formulas": [{"formula": "CuInS2", "space_group": "I-42d", "share_of_atoms": 0.429, "formation_energy_eV_per_atom": -0.64, "structure_is_from": "the Materials Project"}, {"formula": "CuIn5S8", "space_group": "F-43m", "share_of_atoms": 0.375, "formation_energy_eV_per_atom": -0.738, "structure_is_from": "the Materials Project"}, {"formula": "CuIn5Se8", "space_group": "C2", "share_of_atoms": 0.125, "formation_energy_eV_per_atom": -0.659, "structure_is_by_analogy": true}, {"formula": "Se", "share_of_atoms": 0.071}], "energy_above_that_mixture_meV_per_atom": 96}, "structure": {"cell": {"a": 5.588, "b": 5.335, "c": 6.82, "alpha": 112.93, "beta": 113.13, "gamma": 89.88}, "sites": [["Cu", "1a", 0, 0, 0], ["In", "1a", 0.5069, 0.4831, 0.9938], ["In", "1a", 0.7524, 0.2291, 0.4928], ["Se", "1a", 0.1344, 0.654, 0.7268], ["S", "1a", 0.3534, 0.3514, 0.2422], ["S", "1a", 0.6292, 0.0709, 0.7427], ["S", "1a", 0.9039, 0.8533, 0.2407]], "relaxed_in": "r²SCAN", "before_relaxation": {"source": "a calculated one from the Open Quantum Materials Database", "space_group": "P1", "cell": {"a": 5.506, "b": 5.521, "c": 6.792, "alpha": 113.15, "beta": 112.45, "gamma": 90.49}, "sites": [["Cu", "1a", 0, 0, 0], ["In", "1a", 0.5075, 0.4878, 0.9954], ["In", "1a", 0.7471, 0.2304, 0.4875], ["Se", "1a", 0.1334, 0.6528, 0.7255], ["S", "1a", 0.3453, 0.3593, 0.2456], ["S", "1a", 0.6287, 0.0793, 0.7468], ["S", "1a", 0.9095, 0.8564, 0.244]]}}, "notes_on_the_results": {"notes": ["Through its 1 Se and 3 S, Cu shares corners with 8 In. Through its 1 Se and 3 S, each In shares corners with 4 Cu and 4 In (In–S/Se–In 102 to 105°).", "The formation energy is relative to fcc Cu, tetragonal In, trigonal Se and orthorhombic S₈.", "DFT often gives a metal weak moments that the real one lacks, so this one's may not be real."]}, "run_times": {"relaxation_and_ground_state": ["The learned potential PET-MAD, first guess at the structure, which DFT may not use (7 atoms): 18 s on 4 vCPUs (AMD EPYC).", "r²SCAN single point, 2 runs (7 atoms): 22 s (72 k-points, spin-polarised) and 22 s (225 k-points, light settings) on 4 vCPUs (AMD EPYC).", "r²SCAN single point, 19 runs (spin-polarised): from 11 s (7 atoms, 240 k-points, light settings) to 57 s (14 atoms, 336 k-points) on 16 vCPUs (AMD EPYC), summing to 7.2 min.", "r²SCAN relaxation (7 atoms, 294 k-points, spin-polarised, 8 steps): 1.7 min on 16 vCPUs (AMD EPYC).", "r²SCAN single point with band energies, 2 runs (7 atoms, 672 k-points, spin-polarised): 40 s (bands at 7 k-points) and 67 s (bands at 604 k-points) on 16 vCPUs (AMD EPYC).", "Together these used 2.9 vCPU-hours."]}}